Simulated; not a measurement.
{"formula": "Mg5Te4Se", "space_group": "P3m1", "property": "band gap", "method": {"name": "HSE06, without phonons or spin–orbit coupling, but for the values that name the coupling", "program": "dft", "known_error": "In our tests on 150 semiconductors to which it gave 1 to 4 eV, HSE06 missed the measured gap by 0.3 eV on average, and was up to about 1 eV too narrow in ionic ones."}, "notes": ["The change that spin–orbit coupling makes to the gap is from HSE06 made self-consistent with it.", "In our tests on 16 gaps under 4 eV, HSE06 with the coupling was 0.2 eV narrower than measured on average, and it can be 1 eV narrower in an ionic crystal."], "values": {"band_gap_eV": 2.71, "gap_type": "direct", "valence_top_at": "Γ", "conduction_bottom_at": "Γ", "least_direct_gap_eV": 2.71, "band_gap_with_spin_orbit_eV": 2.42, "least_direct_gap_with_spin_orbit_eV": 2.42}, "structure": {"cell": {"a": 4.49, "c": 36.491}, "sites": [["Mg", "1a", 0, 0, 0], ["Mg", "1a", 0, 0, 0.1911], ["Mg", "1a", 0, 0, 0.3821], ["Mg", "1a", 0, 0, 0.5881], ["Mg", "1a", 0, 0, 0.794], ["Mg", "1b", "1/3", "2/3", 0.0878], ["Mg", "1b", "1/3", "2/3", 0.2788], ["Mg", "1b", "1/3", "2/3", 0.4851], ["Mg", "1b", "1/3", "2/3", 0.691], ["Mg", "1b", "1/3", "2/3", 0.897], ["Te", "1a", 0, 0, 0.1145], ["Te", "1a", 0, 0, 0.3056], ["Te", "1a", 0, 0, 0.5115], ["Te", "1a", 0, 0, 0.7175], ["Te", "1a", 0, 0, 0.9234], ["Te", "1b", "1/3", "2/3", 0.4085], ["Te", "1b", "1/3", "2/3", 0.6145], ["Te", "1b", "1/3", "2/3", 0.8205], ["Se", "1b", "1/3", "2/3", 0.0175], ["Se", "1b", "1/3", "2/3", 0.2086]], "relaxed_in": "r²SCAN+rVV10", "starting_structure": "a calculated one from the Alexandria database"}, "ground_state": {"method": "r²SCAN+rVV10", "program": "dft", "energy_above_hull_meV_per_atom": 19, "band_gap_eV": 2.44, "band_gap_with_spin_orbit_eV": 2.18, "magnetic_order": "none"}, "run_times": {"this_property": ["HSE06 single point, 2 runs (20 atoms): 34 s (16 k-points) and 43 s (25 k-points) on 16 vCPUs (AMD EPYC).", "HSE06+SOC single point (20 atoms, 16 k-points): 2.0 min on 32 vCPUs (AMD EPYC).", "Together these used 83 vCPU-minutes."]}}